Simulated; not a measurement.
{"film": "amorphous In–Ga oxide (In:Ga = 3:1)", "defect": "one added H", "series": "Added H atoms in amorphous In–Ga oxide (In:Ga = 3:1), from site to site", "method": "Plane-wave PAW DFT in our DFT code, at the one k-point (¼, ¼, ¼) and at the film's own fixed lattice. r²SCAN found the structures, with the middle of a smooth cutoff at 330 eV in the searches and then at 540 eV. HSE06, DD-PBE0 and HISS are single points at those structures, at 510 eV. DD-PBE0 has 1/ε∞ = 0.255 of exact exchange, by the film's calculated ε∞, and HISS is a double range-separated hybrid. An even number of electrons was relaxed without spin, and then tested for a lower magnetic state in r²SCAN, but in the hybrids only at saddles with a narrow gap. \"HSE06, relaxed\" is no single point, but has each structure converged again in HSE06. At each charge DFT relaxed starting structures about the site, and for a full shell that stayed there a learned potential proposed more. The lowest form at the site was taken, which needn't be the lowest in the cell. Where hops were searched, it then settled, step by step, into any lower minimum that it reaches with its electrons kept, either over less than 0.2 eV or, if that minimum is no hop away, by a way no higher than its lowest hop. Values are for the settled form unless they say otherwise. H was searched throughout one sphere, of radius 3.5 Å about an O, so its forms lie at different places. At +1 it's a hydroxyl. At −1 it was searched as H⁻ on metal, and separately as a hydroxyl beside two electrons that metals trap within 4.2 Å of the H, and a level takes the lower of those in each method unless it says otherwise. That second search mostly began by drawing two metals together as the O between them made way. It had no learned potential, hops or settling, so how fast its form arises is unknown, and charge 0 wasn't started from it. A formation energy has the Fermi level at the conduction edge, counts O from ½O₂ and H from ½H₂ at rest, and has Kumagai and Oba's correction for a charge's images. A level (q/q′) is the Fermi level at which those charges tie. Levels are counted from the same method's conduction edge in the perfect cell, with its atoms at rest, so a negative one is in the gap and a positive one in the band. That edge is at Γ, from a 2×2×2 mesh. Electrons that spread over more than a quarter of the atoms are the band's, and give no value. Atoms' shares and charges, lengths and harmonic wavenumbers are r²SCAN's. A free energy adds the ideal gas and three modes for each atom that comes or goes, and no other change in the film's vibrations or edges. To see whether the glass itself had relaxed, each full shell's form was undone, with any missing O put back in the best of up to 25 holes. A form one hop away wasn't, and may include such a gain. It's the end of one of the lowest few hops, and others may end lower. In, Ga and Zn count as bonded to O within 2.65, 2.35 and 2.5 Å, and to H within 2.45, 2.2 and 2.25. A bond to O is broken or made if it passes that by 0.15 Å on both sides. Coordinates are in Å from the O, the vacant site, the H or the middle of two H.", "film's_making": "The film is modelled by 8 cubic, periodic and stoichiometric cells of 180 atoms, with no surface and no hydrogen of their own. A learned potential cooled each from a melt, at 10 K/ps from 1,900 to 700 K, at no pressure. r²SCAN relaxed the cells to zero pressure, though a cube keeps a shear stress of about 1 GPa, and aged them: it put a vacancy (neutral, and +2) or a proton at each O, or a hydride beside each metal atom, relaxed, undid that and relaxed again, and kept any form that was over 0.04 eV lower with no O–O or metal–metal bond. A wider search can still find lower ones. A sputtered or ALD film isn't made so, and its structure may differ.", "known_errors": "At 34 sites r²SCAN's search was repeated with twice the effort and another seed. Of their 60 forms, 49 kept their energy within 0.05 eV. Seven came out lower, by up to 0.4 eV (about 30% of r²SCAN's gap), and four higher, by up to 0.75. Forms in five compositions were relaxed again in cells eight times as large, in r²SCAN at the lower cutoff and with no new search. Some bare vacancies then gave their electrons to the band, and fell by 0.4 to 1.5 eV (30% of r²SCAN's gap or more), so the small cell can hold forms that a film wouldn't. They were all three neutral ones whose filled level lay within 0.3 eV of the conduction edge, three of 13 from there to 0.7, and seven of nine at +1 within 0.6, but none of 13 deeper forms. With electrons kept at the defect, 39 levels moved by 0.05 eV (root mean square; 4% of that gap), and 81 formation energies by 0.06, but 20 others, in which more than five atoms move over 0.5 Å, by 0.18 (15%). At the same structures, 16 r²SCAN levels differed in VASP by 0.04 eV, and 40 formation energies by 0.07 (root mean squares; 3 and 5% of the gap). From each method's conduction edge, 29 levels lay on average 0.57 eV higher in r²SCAN than in the RPA with G₀W₀'s edge, and 0.40 higher in HSE06 (19 and 14% of G₀W₀'s gap). DD-PBE0's and HISS's differed from the RPA's by 2 and 5% of it (root mean squares), though their gaps are 17% wider. Those tests were made before the hydroxyl was searched at −1. With about twice the starts its energy stayed within 0.05 eV at 17 of 24 sites, fell at six, by up to 0.3 eV (about 25% of r²SCAN's gap), and rose at one, by 0.4. A site then also starts from the whole cell's other minima, which lowered about one in eight, by a median of 0.3 eV and up to 1.2. Others may be missed by as much. In cells eight times as large, 20 forms with two electrons trapped beside one H were relaxed again too. Five of the nine whose filled level lay over r²SCAN's conduction edge or within 0.3 eV of it gave them to the band, but none of 11 deeper ones. With their electrons kept, their levels moved by 0.05 eV (root mean square; 3% of r²SCAN's gap). With the hydroxyl, 13 r²SCAN levels differed in VASP by 0.02 eV (2% of the gap), and 11 lay on average 0.57 eV over the RPA's, HSE06's 0.36 over, DD-PBE0's 0.04 under and HISS's 0.06 over (19, 12, 1 and 2% of G₀W₀'s gap). The correction for images puts its whole charge at the H, which by a model of two point charges lowers its level by about 0.02 eV.", "lab_check": "We found no measured thermodynamic level or formation energy of this defect in an amorphous film, so those and their trends with composition are unchecked. r²SCAN and HSE06 make H a shallow donor in crystalline ZnO, In₂O₃ and β-Ga₂O₃, as H or muonium is observed to be, while DD-PBE0 and HISS put its (+1/−1) level 0.3 eV under β-Ga₂O₃'s conduction edge. In dense amorphous InGaZnO₄ each method makes the lowest H⁺ stabler than the lowest H⁻ up to the conduction edge, in all eight cells, and in HSE06 no neutral atom was stable at any of 58 sites, as measured carriers and muons imply. A hydroxyl beside two trapped electrons, which was searched after that check, is stabler than the cell's lowest H⁺ at the edge in one of them in DD-PBE0 and HISS, and in none in r²SCAN or HSE06. With no bar set, H⁻'s filled level there (at the 50 or so sites where it stood out from the valence band) was on average 27% shallower in HSE06 than a measured state that grows with H but may be OH's, and 3 to 6% deeper in HISS and DD-PBE0. Five of hydrogen's harmonic wavenumbers in crystalline ZnO and In₂O₃ were 5.3% from measured ones in r²SCAN (root mean square, with the stretches' anharmonicity taken out), which just misses our bar of 5%. HSE06's gap of amorphous InGaZnO₄ is 21% under measured ones, and DD-PBE0's and HISS's are 8 to 9% over.", "cell": {"atoms": "In54 Ga18 O108", "side_Å": 13.25, "film's_density_g/cm³": 6.51}, "site": "cell 8, site 91, an O that was chosen at random, apart from its cell's others", "cell's_gap_eV": {"r²SCAN": 1.32, "HSE06": 2.29, "DD-PBE0": 3.03, "HISS": 3.22, "HSE06, relaxed": 2.32}, "calculated_static_permittivity_in_the_correction": 15.0, "charges": [{"charge": "+1", "starting_structures": "61, of which 15 went to another place or bonding", "hydrogen_is": "a hydroxyl", "hydrogen": [{"nearest_O_Å": 1.0, "next_O_Å": 1.73, "between_those_O_Å": 2.73, "nearest_O's_metals": "Ga at 2.05 Å (5 O), In at 2.20 Å (6 O), In at 2.47 Å (5 O)", "Bader_charge_e": 0.61}], "from_the_chosen_site_Å": 3.09, "film's_change": {"furthest_move": "O by 0.68 Å", "move_over_0.5_Å": "1 O", "bonds_broken": "1 In–O"}, "atoms_within_3.5_Å_xyz": "H 0.00 0.00 0.00; O -0.46 0.37 0.81; O 0.72 -0.64 -1.43; Ga -2.38 -0.09 0.26; In 0.52 -0.68 2.47; In 1.63 1.19 -1.84; O -2.14 -1.54 -0.88; O -0.63 -2.32 1.46; O 1.32 2.55 -0.27; O -2.33 1.69 -0.35; In -0.69 2.80 0.36; In 1.76 -2.45 -0.64; O 2.15 -1.75 1.36; In -0.85 -1.69 -2.55", "H's_wavenumbers_cm⁻¹": [3028, 1147, 1033], "formation_energy_eV": {"r²SCAN": -1.11, "HSE06": -1.04, "DD-PBE0": -0.72, "HISS": -0.73, "HSE06, relaxed": -1.01}, "of_which_the_images'_correction_in_r²SCAN_eV": 0.09, "to_add_for_a_free_energy_eV": {"for its H, against 0.05 bar of H₂": {"100 °C": 0.44}}}, {"charge": "0", "searched_without": "any start from the hydroxyl beside trapped electrons, which with one electron may be a form too, and the lowest", "starting_structures": "2, of which 2 gave electrons to the conduction band", "no_form": "r²SCAN found none here, and the hybrids weren't tried."}, {"charge": "−1", "searched_as": "H⁻ on metal", "starting_structures": "45, of which 3 went to another place or bonding and 21 gave electrons to the conduction band", "hydrogen_is": "H on metal", "hydrogen": [{"nearest_O_Å": 2.439, "its_metals": "In at 1.92 Å (5 O), In at 1.94 Å (5 O), In at 2.43 Å (6 O)", "Bader_charge_e": -0.49}], "from_the_chosen_site_Å": 3.92, "film's_change": {"furthest_move": "O by 1.60 Å", "move_over_0.5_Å": "2 O", "bonds_broken": "1 In–O", "bonds_made": "1 In–O"}, "atoms_within_3.5_Å_xyz": "H 0.00 0.00 0.00; In -1.49 1.20 -0.11; In 0.96 -1.14 -1.24; In 1.22 1.12 1.77; O 2.42 -0.21 0.17; O -2.37 -0.46 0.92; O -0.91 -0.85 -2.28; O -0.06 2.50 0.88; O 0.58 -0.76 2.55; O -0.75 2.28 -1.75; O 1.26 -2.71 0.10; In -2.45 -1.61 -0.89; In -1.42 -1.65 2.32; Ga 2.83 1.29 -0.92; O 2.13 0.18 -2.54; O -3.07 0.46 -1.43; O -1.52 -3.06 0.57", "H's_wavenumbers_cm⁻¹": [1475, 914, 666], "highest_filled_Kohn–Sham_level_with_over_8%_on_H,_where_near_or_over_the_valence_edge_eV": {"r²SCAN": -0.85, "HSE06": -1.64, "DD-PBE0": -2.37, "HISS": -2.46, "HSE06, relaxed": -1.66}, "formation_energy_eV": {"r²SCAN": 1.99, "HSE06": 1.89, "DD-PBE0": 1.57, "HISS": 1.56, "HSE06, relaxed": 1.85}, "of_which_the_images'_correction_in_r²SCAN_eV": 0.1, "a_lower_form_one_hop_away": {"hop": "H moves among the metals", "barrier_in_r²SCAN_eV": 1.36, "formation_energy_eV": {"r²SCAN": 1.78, "HSE06": 1.73, "DD-PBE0": 1.4, "HISS": 1.44, "HSE06, relaxed": 1.69}}, "to_add_for_a_free_energy_eV": {"for its H, against 0.05 bar of H₂": {"100 °C": 0.3}}}, {"charge": "−1", "searched_as": "a hydroxyl beside two trapped electrons", "starting_structures": "99, of which 72 gave electrons to the conduction band, 6 trapped their charge elsewhere in the film and 2 went to another place or bonding", "hydrogen_is": "a hydroxyl", "hydrogen": [{"nearest_O_Å": 0.977, "next_O_Å": 1.93, "between_those_O_Å": 2.66, "nearest_O's_metals": "In at 2.19 Å (6 O), In at 2.26 Å (7 O), In at 2.26 Å (5 O)", "Bader_charge_e": 0.59}], "trapped_electrons": {"of_the_highest_filled_level": "In with 4 O has 21% (and gains 0.61 e), In with 5 O has 12% (and gains 0.32 e)", "closest_of_those_metals": "In–In at 2.71 Å, against 3.05 in the perfect film"}, "from_the_chosen_site_Å": 2.71, "film's_change": {"furthest_move": "O by 1.14 Å", "move_over_0.5_Å": "2 O", "bonds_broken": "1 In–O", "bonds_made": "2 In–O"}, "atoms_within_3.5_Å_xyz": "H 0.00 0.00 0.00; O 0.16 -0.70 0.67; O 0.88 0.33 -1.68; O -0.79 1.73 1.23; O -2.02 -0.45 -0.92; In 1.89 -1.37 -0.61; Ga -2.32 1.05 0.15; In 0.71 0.52 2.41; In -1.28 -2.35 0.11; In -0.77 -0.70 -2.62; O -0.01 -2.43 -1.54; O 2.52 -0.64 1.43; In 1.68 2.20 -1.89", "H's_wavenumbers_cm⁻¹": [3510, 985, 800], "trapped_electrons'_Kohn–Sham_level_eV": {"r²SCAN": 0.15, "HSE06": -0.27, "DD-PBE0": -0.93, "HISS": -0.68, "HSE06, relaxed": -0.51}, "formation_energy_eV": {"r²SCAN": 1.08, "HSE06": 0.99, "DD-PBE0": 0.69, "HISS": 0.86, "HSE06, relaxed": 0.93}, "of_which_the_images'_correction_in_r²SCAN_eV": 0.05, "to_add_for_a_free_energy_eV": {"for its H, against 0.05 bar of H₂": {"100 °C": 0.45}}, "relaxed_at_+1,_in_r²SCAN_at_the_lower_cutoff": {"over_the_form_given_at_+1_eV": 0.43, "film's_furthest_atom_from_its_first_place_Å": 0.41}}], "level_(+1/−1)_from_the_conduction_edge_eV": {"r²SCAN": 1.1, "HSE06": 1.01, "DD-PBE0": 0.7, "HISS": 0.79, "HSE06, relaxed": 0.97}, "that_level_with_each_form_at_−1_eV": {"searched as H⁻ on metal": {"r²SCAN": 1.55, "HSE06": 1.47, "DD-PBE0": 1.14, "HISS": 1.14, "HSE06, relaxed": 1.43}, "searched as a hydroxyl beside two trapped electrons": {"r²SCAN": 1.1, "HSE06": 1.01, "DD-PBE0": 0.7, "HISS": 0.79, "HSE06, relaxed": 0.97}}, "that_level_with_the_lower_forms_one_hop_away_eV": {"r²SCAN": 1.1, "HSE06": 1.01, "DD-PBE0": 0.7, "HISS": 0.79, "HSE06, relaxed": 0.97}, "stable_charge_at_the_conduction_edge,_before_any_hop": {"r²SCAN": "+1", "HSE06": "+1", "DD-PBE0": "+1", "HISS": "+1", "HSE06, relaxed": "+1"}, "those_methods_agree_on_it": true, "notes": ["In the first form at −1, it settled outside the places or the bonding that were searched, and the values are for where it went.", "In the second form at −1, in r²SCAN and HSE06, the highest filled level lies over the conduction edge or within 0.3 eV of it, so in a larger cell the band may take its electrons."], "note_on_the_runs": "A run of rough relaxations has up to four, with the time of all and the steps of the longest.", "run_times": ["rough r²SCAN relaxations of a search, in our DFT code, 31 runs (180 to 181 atoms): 46 to 523 s each on 8 vCPUs (AMD EPYC, Intel Xeon).", "relaxations with a learned potential, and not DFT, 2 runs (181 atoms): 9 to 10 s each on one shared H100.", "rough r²SCAN relaxations of a search, in our DFT code, 30 runs (180 to 181 atoms): 147 to 2,362 s each on 4 vCPUs (AMD EPYC, Intel Xeon).", "r²SCAN relaxation and single point, in our DFT code, 4 runs (180 to 181 atoms): 200 to 316 s each on 8 vCPUs (AMD EPYC, Intel Xeon).", "single points in HSE06, DD-PBE0, HISS, with the search for lower states, in our DFT code (181 atoms): 3,306 s on 16 vCPUs (Intel Xeon).", "HSE06 relaxation and single point, in our DFT code, 3 runs (180 to 181 atoms): 24 to 27 s each on one H100.", "r²SCAN force constants by finite differences, in our DFT code, 3 runs (181 atoms): 315 to 482 s each on 8 vCPUs (AMD EPYC).", "single points in HSE06, DD-PBE0, HISS, with the search for lower states, in our DFT code, 3 runs (180 to 181 atoms): 45 to 55 s each on one H100.", "HSE06 relaxation and single point, in our DFT code (181 atoms): 569 s on 16 vCPUs (AMD EPYC).", "the molecule H₂ in each method, in our DFT code (2 atoms): 44 s on one H200.", "single points in r²SCAN, HSE06, DD-PBE0, HISS, with the search for lower states, in our DFT code (180 atoms): 147 s on one H100.", "single points in HSE06, with the search for lower states, in our DFT code (180 atoms): 44 s on one H100."]}